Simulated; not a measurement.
{"formula": "Cs5P5Se12", "space_group": "P-4", "property": "relaxed structure and ground state", "method": {"name": "SCAN", "program": "VASP 6.6.1", "in_general": "The crystal is relaxed with density functional theory in VASP, a plane-wave PAW code, using SCAN, a meta-GGA functional, with spin. DFT starts from a learned potential's guess (PET-MAD or PET-OMat) where that lies near the starting structure, and from the starting structure too where the guess goes far. A few collinear magnetic orders are tried wherever a moment survives, and the relaxation keeps the starting symmetry unless such an order lowers it. All this is at 0 K, for perfectly ordered crystals, without zero-point energy, spin–orbit coupling, a Hubbard U or long-range dispersion forces. VASP gives the energies, forces and stresses, and our own optimiser moves the atoms and the cell, with the stress corrected for the finite cutoff."}, "values": {"volume_Å3_per_atom": 34.36, "density_g_per_cm3": 3.88, "formation_energy_eV_per_atom": -0.722, "band_gap_eV": 1.82, "least_direct_gap_eV": 1.98, "magnetic_order": "none"}, "structure": {"cell": {"a": 14.108, "c": 7.596}, "sites": [["Cs", "2e", 0, 0, 0.2476], ["Cs", "4h", 0.0349, 0.3221, 0.2531], ["Cs", "4h", 0.3082, 0.3447, 0.7258], ["P", "2g", 0, 0.5, 0.7496], ["P", "4h", 0.1108, 0.7427, 0.7457], ["P", "4h", 0.1976, 0.6078, 0.7306], ["Se", "4h", 0.0348, 0.3155, 0.7468], ["Se", "4h", 0.126, 0.5212, 0.9479], ["Se", "4h", 0.1454, 0.8223, 0.5104], ["Se", "4h", 0.1469, 0.8136, 0.989], ["Se", "4h", 0.1642, 0.5377, 0.4856], ["Se", "4h", 0.3434, 0.6291, 0.7881]], "relaxed_in": "SCAN", "starting_structure": "a measured one from the Crystallography Open Database", "before_relaxation": {"space_group": "P-4", "cell": {"a": 13.968, "c": 7.546}, "sites": [["Cs", "2e", 0, 0, 0.2477], ["Cs", "4h", 0.0355, 0.324, 0.2544], ["Cs", "4h", 0.3124, 0.3453, 0.7288], ["P", "2g", 0, 0.5, 0.754], ["P", "4h", 0.1125, 0.7436, 0.7463], ["P", "4h", 0.1994, 0.6076, 0.7322], ["Se", "4h", 0.0355, 0.3129, 0.7479], ["Se", "4h", 0.1275, 0.5222, 0.9526], ["Se", "4h", 0.1473, 0.822, 0.5089], ["Se", "4h", 0.1492, 0.8144, 0.991], ["Se", "4h", 0.1651, 0.5356, 0.4867], ["Se", "4h", 0.3466, 0.6302, 0.7868]]}}, "measured": ["Measured at 292 K: a = 13.968 Å and c = 7.546 Å (Chung et al., Chemical Communications, 2007; COD 7102351). The relaxed volume is 2.7% larger. In the measured cell, the relaxed fractional coordinates put every atom within 0.07 Å of its measured place."], "notes_on_the_results": {"notes": ["Relaxed Cs₅P₅Se₁₂: space group P-4, 44 atoms in the primitive cell, 34.36 Å³ per atom, 3.88 g/cm³", "Neighbours: Cs1 has 8 Se at 3.72 to 3.88 Å, 2 Cs at 3.76 and 3.83 Å and 2 P at 3.95 Å [2 more Se at 4.48 Å]. Cs2 has 10 Se at 3.67 to 3.96 Å. Cs3 has 9 Se at 3.71 to 4.07 Å [1 more Se at 4.63 Å]. P1 has 4 Se (2 at 2.35 and 2 at 2.65 Å, the nearest two 100° apart). P2 has 3 Se (1 at 2.16, 1 at 2.17 and 1 at 2.21 Å), 1 P at 2.27 Å and 1 Cs at 3.95 Å. P3 has 3 Se (1 at 2.12, 1 at 2.16 and 1 at 2.29 Å) and 1 P at 2.27 Å. Se1 has 2 P at 2.21 and 2.65 Å (101° apart) and 3 Cs (1 at 3.75, 1 at 3.85 and 1 at 3.88 Å). Se2 has 2 P at 2.29 and 2.35 Å (87° apart) and 3 Cs (1 at 3.86, 1 at 3.93 and 1 at 3.96 Å). Se3 and Se4 have 1 P at 2.16 to 2.17 Å and 5 Cs at 3.67 to 3.93 Å. Se5 has 1 P at 2.16 Å and 4 Cs (1 at 3.71, 2 at 3.86 and 1 at 3.96 Å). Se6 has 1 P at 2.12 Å and 3 Cs (1 at 3.80, 1 at 4.00 and 1 at 4.07 Å).", "Formation energy: −0.722 eV per atom, from bcc Cs (space group Im-3m), black P (space group Cmce; measured enthalpies usually start from red P or else from white P, which lies higher) and trigonal Se (space group P3_121).", "Magnetism: no moments survive from a start with parallel spins.", "Band gap (SCAN): 1.82 eV, indirect, from Γ to M. The least direct gap is 1.98 eV, at M."]}, "run_times": {"this_calculation": ["The learned potential PET-MAD, first guess at the structure, which DFT may not use (44 atoms): 14 s on 4 vCPUs (AMD EPYC).", "VASP, SCAN single point, 2 runs (44 atoms): 9.6 min (4 k-points, spin-polarised, light settings) and 11 min (16 k-points) on 16 vCPUs (Intel Xeon).", "The learned potential PET-OMat, finite-difference Hessian to precondition DFT's relaxation (44 atoms): 13 s on 4 vCPUs (AMD EPYC).", "VASP, SCAN relaxation (44 atoms, 4 k-points, 4 steps): 17 min on 16 vCPUs (Intel Xeon).", "VASP, SCAN single point with band energies (44 atoms, 8 k-points, bands at 54 k-points): 50 min on 16 vCPUs (Intel Xeon).", "Together these used 23 vCPU-hours."]}}